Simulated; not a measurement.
{"formula": "SrVH2O", "space_group": "I4/mcm", "property": "refractive index and optical absorption", "method": {"name": "r²SCAN by independent particles, moved to HSE06's gap, without excitons, local fields, phonons or spin–orbit coupling", "program": "dft", "known_error": "We have no test on magnets, and in our tests on 54 other crystals with direct gaps over 1.2 eV, it missed the refractive index measured below the gap by 3% on average."}, "notes": ["In a magnet one shift for all transitions is crude, and those within an ion's own shell, which colour many such crystals, are missing.", "The onsets share the error of HSE06's gap. In our tests on seven magnetic oxides of Ti or V, HSE06's gap was 0.9 to 2.2 eV wider than the measured one.", "Coordinates of k are in the reciprocal axes of the conventional cell.", "The remaining notes are on the crystal's structure and ground state.", "r²SCAN can choose the wrong magnetic order, or give one to a crystal that really has none."], "caution": "The crystal's structure or ground state is in some doubt; see the notes after the results.", "structure": {"cell": {"a": 5.207, "c": 8.353}, "sites": [["Sr", "4b", 0, 0.5, 0.25], ["V", "4c", 0, 0, 0], ["O", "4a", 0, 0, 0.25], ["H", "8h", 0.2385, 0.7385, 0]], "relaxed_in": "r²SCAN", "starting_structure": "a calculated one, made by putting other elements into a structure from the Materials Project or the Crystallography Open Database and relaxing it with the learned potential PET-OMat"}, "values": {"refractive_index_at_long_wavelengths": 2.17, "electronic_permittivity": 4.72, "refractive_index_at_589_nm": 2.28, "refractive_index_at_589_nm_by_polarisation": {"across c": 2.25, "along c": 2.34}, "birefringence_at_long_wavelengths": 0.069, "birefringence_at_589_nm": 0.096, "abbe_number": 13, "onset_of_direct_absorption_at_1_per_μm_eV": 3.15, "onset_above_band_gap_eV": 0.28, "onset_of_direct_absorption_at_10_per_μm_eV": 3.31, "direct_absorption_at_589_nm_per_μm": 0, "efficiency_of_an_ideal_solar_cell_0.5_μm_thick_by_direct_absorption_percent": 2.8}, "ground_state": {"method": "r²SCAN", "program": "dft", "energy_above_hull_meV_per_atom": 5, "magnetic_order": "antiferromagnetic"}, "notes_on_the_results": {"notes": ["Every transition is moved up by 1.45 eV, which makes the least direct gap 3.14 eV, as in HSE06. The band gap in HSE06 is 2.87 eV, and without phonons nothing is absorbed between the two.", "The transition across r²SCAN's least direct gap, at the zone-boundary point k = (0.5, 0, 0.5), is weak: its Kane energy 2|p|²/m is 0.07 eV, as a mean over polarisations (0.08 across c and 0.04 along c). No transition at that point up to 3.0 eV higher has a mean Kane energy of 1 eV.", "The polarisations' onsets lie close together: their spread, from where one reaches 1 per μm to where all do, is 0.05 eV.", "Up to 10 eV, the mean ε₂, smoothed by 0.1 eV, has peaks of 1.8 at 3.4 eV, 8.4 at 4.6 eV and 6.0 at 8.0 eV.", "Sunlight (AM1.5G) offers 2.6 mA/cm² above the band gap of 2.87 eV, of which a film 500 nm thick on a mirror, with no reflection at its front, absorbs 1.2 by direct transitions. With only the radiative loss of a perfect absorber with that gap, a film's efficiency would be 2.8%.", "The remaining notes are on the crystal's structure and ground state.", "Without a U, the gap in r²SCAN of a compound with moments on an open d shell can be several times too narrow."]}, "run_times": {"this_property": ["HSE06 single point with band energies (10 atoms, 75 k-points, bands at 9 k-points, spin-polarised): 16 s on 16 vCPUs (AMD EPYC).", "r²SCAN single point with independent-particle optics (10 atoms, 7×7×7 k-mesh, 78 bands, k·p interpolation between the k-points, spin-polarised): 39 s on 4 vCPUs (AMD EPYC).", "r²SCAN single point with independent-particle optics (10 atoms, 7×7×7 k-mesh, 1 k-point for the optics, 35 empty bands, spin-polarised): 19 s on 4 vCPUs (AMD EPYC).", "Together these used 8.1 vCPU-minutes."]}}